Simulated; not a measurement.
{"formula": "RbPbTbBr6", "space_group": "P-31c", "property": "refractive index and optical absorption", "method": {"name": "r²SCAN+rVV10 by independent particles, moved to HSE06's gap, without excitons, local fields, phonons or spin–orbit coupling", "program": "our DFT code", "known_error": "We have no test with 4f electrons held in the core, and in our tests on 54 other crystals with direct gaps over 1.2 eV, it missed the refractive index measured below the gap by 3% on average."}, "notes": ["The onsets share the error of HSE06's gap. In our tests on ten halides of Tl or Pb, HSE06 without spin–orbit coupling missed the measured gap by 0.3 eV on average, either way.", "Coordinates of k are in the reciprocal axes of the conventional cell.", "The remaining notes are on the crystal's structure and ground state.", "Tb is calculated as trivalent, with its 4f electrons held in the core, so their moment and levels are left out. Its PAW file is pslibrary's, regenerated with an added f projector that was set by agreement with VASP.", "The gap in r²SCAN+rVV10 is usually too narrow, but the 4f levels that are left out, above all Pr's and Tb's, can really lie inside a wide gap, and make the real one narrower still."], "values": {"refractive_index_at_long_wavelengths": 1.86, "electronic_permittivity": 3.45, "refractive_index_at_589_nm": 1.91, "refractive_index_at_589_nm_by_polarisation": {"across c": 1.93, "along c": 1.88}, "birefringence_at_long_wavelengths": 0.043, "birefringence_at_589_nm": 0.052, "abbe_number": 22, "onset_of_direct_absorption_at_1_per_μm_eV": 5.07, "onset_above_band_gap_eV": 0.04, "onset_of_direct_absorption_at_10_per_μm_eV": 5.07, "direct_absorption_at_589_nm_per_μm": 0, "efficiency_of_an_ideal_solar_cell_0.5_μm_thick_by_direct_absorption_percent": 0.0}, "structure": {"cell": {"a": 7.608, "c": 13.871}, "sites": [["Rb", "2b", 0, 0, 0], ["Pb", "2c", "1/3", "2/3", 0.25], ["Tb", "2d", "2/3", "1/3", 0.25], ["Br", "12i", 0.021, 0.3834, 0.6311]], "relaxed_in": "r²SCAN+rVV10", "starting_structure": "a calculated one from the Alexandria database"}, "ground_state": {"method": "r²SCAN+rVV10", "program": "our DFT code", "energy_above_hull_meV_per_atom": 35, "magnetic_order_without_4f_moments": "none"}, "notes_on_the_results": {"notes": ["Every transition is moved up by 0.55 eV, which makes the least direct gap 5.07 eV, as in HSE06. The band gap in HSE06 is 5.03 eV, and without phonons nothing is absorbed between the two.", "The transition across r²SCAN+rVV10's least direct gap, at a point near k = (0.31, 0.31, 0.22), is allowed: its Kane energy 2|p|²/m is 2.09 eV, as a mean over polarisations (3.1 across c and 0.14 along c). Several states lie at each end, and the Kane energy is summed over those at one end.", "Up to 12 eV, the mean ε₂, smoothed by 0.1 eV, has peaks of 6.3 at 5.3 eV, 6.4 at 6.4 eV, 3.5 at 8.2 eV and 3.0 at 8.9 eV.", "With Pb, spin–orbit coupling could lower the edge by anything from almost nothing to about 1.2 eV, and no value from this spectrum is corrected for that. The 4f electrons of Tb are held in the core, so every transition from or to them is missing, and the real crystal can absorb light below these onsets."]}, "run_times": {"this_property": ["Our DFT code, HSE06 single point with band energies (18 atoms, 12 k-points, bands at 5 k-points): 1.9 min on 16 vCPUs (AMD EPYC).", "Our DFT code, r²SCAN+rVV10 single point with independent-particle optics (18 atoms, 32 k-points, 203 bands, k·p interpolation between the k-points): 2.6 min on 4 vCPUs (Intel Xeon).", "Our DFT code, r²SCAN+rVV10 single point with independent-particle optics (18 atoms, 32 k-points, 1 k-point for the optics, 72 empty bands): 74 s on 4 vCPUs (Intel Xeon).", "Together these used 45 vCPU-minutes."]}}